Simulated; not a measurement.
{"formula": "Ti4O7", "space_group": "P1", "property": "effective masses", "method": {"name": "r²SCAN+U without spin–orbit coupling or phonons, as the bare bands' conductivity masses, averaged over each edge's carriers at 300 K", "program": "The DFT code and BoltzTraP2 26.3.1"}, "notes": ["A carrier's mass is the harmonic mean over directions.", "The distance to the next band is the least at one k-point, among the states within 0.1 eV of the edge.", "The moments are held in their order, which a real crystal may have lost at 300 K. Another order, even of nearly the same energy, can halve or double a heavy mass.", "Values are capped at 50 mₑ. A heavier mass is only rough, and the interpolation's noise can make it far too light.", "These masses can depend strongly on the U, and with the same U two codes differed by a quarter in one of our tests. Real carriers in such a crystal may hop as small polarons, which are left out.", "The remaining notes are on the crystal's structure and ground state.", "r²SCAN+U can choose the wrong magnetic order, or give one to a crystal that really has none.", "A U can give moments to a compound with one d electron that really has none, as it does the metal SrVO₃, and VO₂, whose ions really pair.", "With a U, an order of the d orbitals can distort a crystal far more than it really does."], "caution": "Some of these results are doubtful; see the notes after them.", "structure": {"cell": {"a": 5.651, "b": 6.948, "c": 7.138, "alpha": 63.92, "beta": 71.25, "gamma": 75.47}, "sites": [["Ti", "1a", 0, 0, 0], ["Ti", "1a", 0.0019, 0.9982, 0.5052], ["Ti", "1a", 0.4323, 0.7323, 0.3201], ["Ti", "1a", 0.4498, 0.7482, 0.8139], ["Ti", "1a", 0.5157, 0.2787, 0.6556], ["Ti", "1a", 0.5365, 0.2651, 0.1543], ["Ti", "1a", 0.8978, 0.4734, 0.6713], ["Ti", "1a", 0.9143, 0.467, 0.1715], ["O", "1a", 0.0903, 0.701, 0.4903], ["O", "1a", 0.1259, 0.8873, 0.7602], ["O", "1a", 0.176, 0.2583, 0.7915], ["O", "1a", 0.2561, 0.4642, 0.0498], ["O", "1a", 0.3323, 0.8284, 0.0657], ["O", "1a", 0.3738, 0.0242, 0.3201], ["O", "1a", 0.5115, 0.4273, 0.3369], ["O", "1a", 0.5412, 0.5962, 0.6147], ["O", "1a", 0.6303, 0.9782, 0.6531], ["O", "1a", 0.6876, 0.2038, 0.8976], ["O", "1a", 0.7431, 0.5399, 0.9384], ["O", "1a", 0.802, 0.7434, 0.1792], ["O", "1a", 0.8828, 0.1532, 0.2176], ["O", "1a", 0.9146, 0.3208, 0.4752]], "relaxed_in": "r²SCAN+U (U = 1.4 eV on Ti)", "starting_structure": "a measured one from the Crystallography Open Database"}, "values": {"electron_mass_mₑ": 5.0, "electron_masses_by_direction_mₑ": {"at 32° from b": 2.6, "at 23° from the normal to the ab plane": 6.5, "at 32° from the normal to the bc plane": 14}, "electron_density_of_states_mass_mₑ": 5.7, "effective_density_of_conduction_states_at_300_K_per_cm3": 3.4e+20, "distance_to_the_next_conduction_band_of_its_spin_eV": 0.04, "hole_mass_mₑ": 27, "hole_masses_by_direction_mₑ": {"at 38° from the normal to the ac plane": 16, "at 13° from c": 26, "at 37° from a": "over 50"}, "hole_density_of_states_mass_mₑ": 14, "effective_density_of_valence_states_at_300_K_per_cm3": 1.3e+21, "distance_to_the_next_valence_band_of_its_spin_eV": 0.02}, "ground_state": {"method": "r²SCAN+U", "program": "dft", "energy_above_hull_meV_per_atom": 0, "magnetic_order": "antiferromagnetic"}, "notes_on_the_results": {"notes": ["Holes: 15.9 mₑ at 38° from the normal to the ac plane, 25.6 at 13° from c and 88 at 37° from a, with a harmonic mean of 26.5. Their density-of-states mass, with all bands and valleys, is 13.9 mₑ. At the edge's own wavevector, the next band of its spin lies 0.08 eV lower. Among the states within 0.1 eV of the edge, that vertical distance falls to about 0.02 eV.", "The gap of these bands, 0.64 eV, is well under HSE06's, 1.23, but HSE06 can overstate the gaps of such compounds, so either may be the nearer.", "The magnetic cell is twice as large as the crystal's primitive cell. That folds the bands, so the next band can be the same one, brought from another wavevector.", "The remaining notes are on the crystal's structure and ground state.", "The crystal's relaxation began in space group P-1 with 22 atoms in the primitive cell, and didn't keep that symmetry.", "Learned potentials relaxed some other structures of this formula and put them higher, and DFT didn't calculate them, so one may still be lower."], "on_the_method": {"known_error": "We have no test on magnets or on bands as narrow as its electrons' and holes', whose masses depend strongly on the functional and the U, and whose real carriers often hop as small polarons."}}, "run_times": {"this_property": ["r²SCAN+U single point with band energies, 6 runs (44 atoms, 96 k-points, spin-polarised): from 4.5 min (bands at 1 k-point) to 22 min (bands at 304 k-points) on 16 vCPUs, summing to 72 min.", "BoltzTraP2, band interpolation and Boltzmann transport (44 atoms, 26 bands, 346 irreducible k-points): 13 s on 4 vCPUs (AMD EPYC).", "Together these used 19 vCPU-hours."]}}